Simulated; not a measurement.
{"series": "Ir adatoms at a B step (with a triangular microfacet) of Ir(111), with a solute in its edge", "what_changes": "the solute", "about": "These values are gathered from the members' own records, and the series may have further members that aren't given here. A pair of members is compared in the methods that have both. The methods disagree on it if two put it in opposite orders, each by more than any stated margin, and it's otherwise too close to tell if one is within that margin. Signs are counted likewise. A percentage is null where the mean size is within the margin. Agreement between methods doesn't show that they're right.", "quantities": [{"quantity": "barrier for hopping along the step's foot, in eV", "methods_and_checks": ["Plane-wave PAW in the DFT code. Sites and paths were searched on a learned potential that was corrected to each member's first method, and were converged in every semilocal one, while any hybrid's values are single points. The steps lie only four to six rows apart, and wider terraces weren't tried. That, the slab's thinness and its k-mesh can each move a small value by a large part of itself. A barrier for hopping is the highest saddle on the lowest route that was found from the adatom's lowest site to a copy of it, less that site's energy. Against 5 measured barriers along steps, r²SCAN+rVV10's median error is 35% (0.27 eV), and against 10 measured Ehrlich–Schwoebel barriers it is 0.15 eV (120% of their mean size), with 0.68 eV the worst. PBEsol's are 39% and 136%, and RPBE's 30% and 98%. Always guessing the median measured value would err by 18% and 0.05 eV (44%), so both miss our marks. It was noticed afterwards that one measured descent probably counts from a trap at the step's brink. Counted so, r²SCAN+rVV10's median error falls to 0.10 eV (85%), which still misses. Real steps have kinks, at which descent can be easier."], "members": [{"member": "none", "note": "Its own record lists a doubt.", "r²SCAN+rVV10": 1.029, "PBEsol": 1.027, "RPBE": 0.879}, {"member": "Mg", "note": "Its own record lists a doubt, and the adatom is only metastable on the surface.", "r²SCAN+rVV10": 0.741, "PBEsol": 0.736, "RPBE": 0.736}, {"member": "Al", "note": "Its own record lists a doubt, and the adatom is only metastable on the surface.", "r²SCAN+rVV10": 0.865, "PBEsol": 0.848, "RPBE": 0.781}, {"member": "Si", "note": "Its own record lists a doubt, and the adatom is only metastable on the surface.", "r²SCAN+rVV10": 1.407, "PBEsol": 1.354, "RPBE": 1.275}, {"member": "Ti", "note": "Its own record lists a doubt, and the adatom is only metastable on the surface.", "r²SCAN+rVV10": 0.883, "PBEsol": 0.853, "RPBE": 0.794}, {"member": "Mn", "note": "Its own record lists a doubt, and the adatom is only metastable on the surface.", "PBEsol": 0.782, "r²SCAN+rVV10": 0.775, "RPBE": 0.714}, {"member": "Co", "note": "Its own record lists a doubt, and the adatom is only metastable on the surface.", "PBEsol": 0.797, "r²SCAN+rVV10": 0.881}, {"member": "Ni", "note": "Its own record lists a doubt, and the adatom is only metastable on the surface.", "PBEsol": 0.913, "r²SCAN+rVV10": 0.871, "RPBE": 0.861}, {"member": "Cu", "note": "Its own record lists a doubt, and the adatom is only metastable on the surface.", "r²SCAN+rVV10": 0.699, "PBEsol": 0.695, "RPBE": 0.618}, {"member": "Zn", "note": "Its own record lists a doubt, and the adatom is only metastable on the surface.", "r²SCAN+rVV10": 0.72, "PBEsol": 0.705, "RPBE": 0.61}, {"member": "Ge", "note": "Its own record lists a doubt, and the adatom is only metastable on the surface.", "r²SCAN+rVV10": 1.039, "PBEsol": 0.986, "RPBE": 0.881}, {"member": "Ru", "note": "Its own record lists a doubt.", "PBEsol": 0.953, "r²SCAN+rVV10": 0.969, "RPBE": 0.827}, {"member": "Ag", "note": "Its own record lists a doubt, and the adatom is only metastable on the surface.", "r²SCAN+rVV10": 0.664, "PBEsol": 0.68, "RPBE": 0.511}, {"member": "Sn", "note": "Its own record lists a doubt, and the adatom is only metastable on the surface.", "r²SCAN+rVV10": 0.929, "PBEsol": 0.901, "RPBE": 0.791}, {"member": "Sb", "note": "Its own record lists a doubt, and the adatom is only metastable on the surface.", "r²SCAN+rVV10": 0.867, "PBEsol": 0.861, "RPBE": 0.739}, {"member": "Ta", "note": "Its own record lists a doubt.", "r²SCAN+rVV10": 1.141, "PBEsol": 1.134, "RPBE": 0.994}, {"member": "W", "r²SCAN+rVV10": 1.254, "PBEsol": 1.213, "RPBE": 1.135}]}, {"quantity": "Ehrlich–Schwoebel barrier, by a hop, in eV", "methods_and_checks": ["Plane-wave PAW in the DFT code. Sites and paths were searched on a learned potential that was corrected to each member's first method, and were converged in every semilocal one, while any hybrid's values are single points. The steps lie only four to six rows apart, and wider terraces weren't tried. That, the slab's thinness and its k-mesh can each move a small value by a large part of itself. An Ehrlich–Schwoebel barrier is the descent's saddle less that of the terrace's hop. Against 5 measured barriers along steps, r²SCAN+rVV10's median error is 35% (0.27 eV), and against 10 measured Ehrlich–Schwoebel barriers it is 0.15 eV (120% of their mean size), with 0.68 eV the worst. PBEsol's are 39% and 136%, and RPBE's 30% and 98%. Always guessing the median measured value would err by 18% and 0.05 eV (44%), so both miss our marks. It was noticed afterwards that one measured descent probably counts from a trap at the step's brink. Counted so, r²SCAN+rVV10's median error falls to 0.10 eV (85%), which still misses. Real steps have kinks, at which descent can be easier."], "members": [{"member": "none", "note": "Its own record lists a doubt.", "r²SCAN+rVV10": -0.202, "PBEsol": -0.255, "RPBE": -0.274}, {"member": "Mg", "note": "Its own record lists a doubt, and the adatom is only metastable on the surface.", "r²SCAN+rVV10": 0.52, "PBEsol": 0.504, "RPBE": 0.266}, {"member": "Al", "note": "Its own record lists a doubt, and the adatom is only metastable on the surface.", "r²SCAN+rVV10": 0.103, "PBEsol": 0.047, "RPBE": -0.129}, {"member": "Si", "note": "Its own record lists a doubt, and the adatom is only metastable on the surface.", "r²SCAN+rVV10": -0.578, "PBEsol": -0.618, "RPBE": -0.674}, {"member": "Ti", "note": "Its own record lists a doubt, and the adatom is only metastable on the surface.", "r²SCAN+rVV10": -0.226, "PBEsol": -0.245, "RPBE": -0.353}, {"member": "Mn", "note": "Its own record lists a doubt, and the adatom is only metastable on the surface.", "PBEsol": 0.059, "r²SCAN+rVV10": 0.468, "RPBE": 0.17}, {"member": "Co", "note": "Its own record lists a doubt, and the adatom is only metastable on the surface.", "PBEsol": 0.014, "r²SCAN+rVV10": 0.235, "RPBE": 0.016}, {"member": "Ni", "note": "Its own record lists a doubt, and the adatom is only metastable on the surface.", "PBEsol": 0.28, "r²SCAN+rVV10": 0.277, "RPBE": 0.235}, {"member": "Cu", "note": "Its own record lists a doubt, and the adatom is only metastable on the surface.", "r²SCAN+rVV10": 0.611, "PBEsol": 0.574, "RPBE": 0.483}, {"member": "Zn", "note": "Its own record lists a doubt, and the adatom is only metastable on the surface.", "r²SCAN+rVV10": 0.518, "PBEsol": 0.473, "RPBE": 0.322}, {"member": "Ge", "note": "Its own record lists a doubt, and the adatom is only metastable on the surface.", "r²SCAN+rVV10": 0.012, "PBEsol": 0.016, "RPBE": -0.071}, {"member": "Ru", "note": "Its own record lists a doubt.", "PBEsol": -0.336, "r²SCAN+rVV10": -0.227, "RPBE": -0.339}, {"member": "Ag", "note": "Its own record lists a doubt, and the adatom is only metastable on the surface.", "r²SCAN+rVV10": 0.879, "PBEsol": 0.855, "RPBE": 0.681}, {"member": "Sn", "note": "Its own record lists a doubt, and the adatom is only metastable on the surface.", "r²SCAN+rVV10": 0.628, "PBEsol": 0.586, "RPBE": 0.42}, {"member": "Sb", "note": "Its own record lists a doubt, and the adatom is only metastable on the surface.", "r²SCAN+rVV10": 0.798, "PBEsol": 0.739, "RPBE": 0.589}, {"member": "Ta", "note": "Its own record lists a doubt.", "r²SCAN+rVV10": -0.585, "PBEsol": -0.602, "RPBE": -0.674}, {"member": "W", "r²SCAN+rVV10": -0.918, "PBEsol": -0.941, "RPBE": -0.976}], "agreement": {"margin": 0.02, "all methods": {"on_each_member's_sign": {"agree": 14, "disagree": 1, "too_close_to_tell": 2}, "on_each_pair's_order": {"agree": 126, "disagree": 4, "too_close_to_tell": 6}}, "PBEsol against r²SCAN+rVV10": {"on_each_member's_sign": {"agree": 15, "disagree": 0, "too_close_to_tell": 2}, "on_each_pair's_order": {"agree": 127, "disagree": 2, "too_close_to_tell": 7}, "mean_difference": -0.0684, "mean_absolute_difference_as_percent_of_the_mean_size": 15.1, "mean_absolute_difference_in_changes_between_members_as_percent_of_their_mean_size": 14.2}, "RPBE against r²SCAN+rVV10": {"on_each_member's_sign": {"agree": 14, "disagree": 1, "too_close_to_tell": 2}, "on_each_pair's_order": {"agree": 130, "disagree": 2, "too_close_to_tell": 4}, "mean_difference": -0.154, "mean_absolute_difference_as_percent_of_the_mean_size": 33.7, "mean_absolute_difference_in_changes_between_members_as_percent_of_their_mean_size": 14.7}}}, {"quantity": "Ehrlich–Schwoebel barrier, by exchange, in eV", "methods_and_checks": ["Plane-wave PAW in the DFT code. Sites and paths were searched on a learned potential that was corrected to each member's first method, and were converged in every semilocal one, while any hybrid's values are single points. The steps lie only four to six rows apart, and wider terraces weren't tried. That, the slab's thinness and its k-mesh can each move a small value by a large part of itself. An Ehrlich–Schwoebel barrier is the descent's saddle less that of the terrace's hop. Against 5 measured barriers along steps, r²SCAN+rVV10's median error is 35% (0.27 eV), and against 10 measured Ehrlich–Schwoebel barriers it is 0.15 eV (120% of their mean size), with 0.68 eV the worst. PBEsol's are 39% and 136%, and RPBE's 30% and 98%. Always guessing the median measured value would err by 18% and 0.05 eV (44%), so both miss our marks. It was noticed afterwards that one measured descent probably counts from a trap at the step's brink. Counted so, r²SCAN+rVV10's median error falls to 0.10 eV (85%), which still misses. Real steps have kinks, at which descent can be easier."], "members": [{"member": "none", "note": "Its own record lists a doubt.", "r²SCAN+rVV10": -0.038, "PBEsol": -0.081, "RPBE": -0.019}, {"member": "Mg", "note": "Its own record lists a doubt, and the adatom is only metastable on the surface.", "r²SCAN+rVV10": -0.278, "PBEsol": -0.359, "RPBE": -0.35}, {"member": "Al", "note": "Its own record lists a doubt, and the adatom is only metastable on the surface.", "r²SCAN+rVV10": -0.537, "PBEsol": -0.649, "RPBE": -0.62}, {"member": "Si", "note": "Its own record lists a doubt, and the adatom is only metastable on the surface.", "r²SCAN+rVV10": -0.85, "PBEsol": -0.97, "RPBE": -0.813}, {"member": "Ti", "note": "Its own record lists a doubt, and the adatom is only metastable on the surface.", "r²SCAN+rVV10": -0.665, "PBEsol": -0.752, "RPBE": -0.698}, {"member": "Co", "note": "Its own record lists a doubt, and the adatom is only metastable on the surface.", "PBEsol": -0.368, "r²SCAN+rVV10": -0.033, "RPBE": -0.122}, {"member": "Ni", "note": "Its own record lists a doubt, and the adatom is only metastable on the surface.", "PBEsol": -0.151, "r²SCAN+rVV10": -0.087, "RPBE": -0.189}, {"member": "Cu", "note": "Its own record lists a doubt, and the adatom is only metastable on the surface.", "r²SCAN+rVV10": -0.174, "PBEsol": -0.199, "RPBE": -0.24}, {"member": "Zn", "note": "Its own record lists a doubt, and the adatom is only metastable on the surface.", "r²SCAN+rVV10": -0.121, "PBEsol": -0.162, "RPBE": -0.198}, {"member": "Ge", "note": "Its own record lists a doubt, and the adatom is only metastable on the surface.", "r²SCAN+rVV10": -0.558, "PBEsol": -0.59, "RPBE": -0.553}, {"member": "Ru", "note": "Its own record lists a doubt.", "PBEsol": -0.171, "r²SCAN+rVV10": -0.123, "RPBE": -0.094}, {"member": "Ag", "note": "Its own record lists a doubt, and the adatom is only metastable on the surface.", "r²SCAN+rVV10": -0.29, "PBEsol": -0.275, "RPBE": -0.258}, {"member": "Sn", "note": "Its own record lists a doubt, and the adatom is only metastable on the surface.", "r²SCAN+rVV10": 0.053, "PBEsol": -0.002, "RPBE": 0.016}, {"member": "Sb", "note": "Its own record lists a doubt, and the adatom is only metastable on the surface.", "r²SCAN+rVV10": 0.208, "PBEsol": 0.136, "RPBE": 0.168}, {"member": "Ta", "note": "Its own record lists a doubt.", "r²SCAN+rVV10": -0.592, "PBEsol": -0.678, "RPBE": -0.552}, {"member": "W", "r²SCAN+rVV10": -0.458, "PBEsol": -0.55, "RPBE": -0.407}], "agreement": {"margin": 0.02, "all methods": {"on_each_member's_sign": {"agree": 14, "disagree": 0, "too_close_to_tell": 2}, "on_each_pair's_order": {"agree": 105, "disagree": 8, "too_close_to_tell": 7}}, "PBEsol against r²SCAN+rVV10": {"on_each_member's_sign": {"agree": 15, "disagree": 0, "too_close_to_tell": 1}, "on_each_pair's_order": {"agree": 108, "disagree": 6, "too_close_to_tell": 6}, "mean_difference": -0.0799, "mean_absolute_difference_as_percent_of_the_mean_size": 25.8, "mean_absolute_difference_in_changes_between_members_as_percent_of_their_mean_size": 20.3}, "RPBE against r²SCAN+rVV10": {"on_each_member's_sign": {"agree": 14, "disagree": 0, "too_close_to_tell": 2}, "on_each_pair's_order": {"agree": 110, "disagree": 4, "too_close_to_tell": 6}, "mean_difference": -0.0241, "mean_absolute_difference_as_percent_of_the_mean_size": 16.0, "mean_absolute_difference_in_changes_between_members_as_percent_of_their_mean_size": 18.2}}}, {"quantity": "energy at the step's foot, from the terrace, in eV", "methods_and_checks": ["Plane-wave PAW in the DFT code. Sites and paths were searched on a learned potential that was corrected to each member's first method, and were converged in every semilocal one, while any hybrid's values are single points. The steps lie only four to six rows apart, and wider terraces weren't tried. That, the slab's thinness and its k-mesh can each move a small value by a large part of itself. It is negative where the step's foot binds the adatom more strongly than the terrace does. It wasn't checked against measurements."], "members": [{"member": "none", "note": "Its own record lists a doubt.", "r²SCAN+rVV10": -1.239, "PBEsol": -1.296, "RPBE": -0.972}, {"member": "Mg", "note": "Its own record lists a doubt, and the adatom is only metastable on the surface.", "r²SCAN+rVV10": -1.008, "PBEsol": -1.086, "RPBE": -0.831}, {"member": "Al", "note": "Its own record lists a doubt, and the adatom is only metastable on the surface.", "r²SCAN+rVV10": -1.084, "PBEsol": -1.173, "RPBE": -0.915}, {"member": "Si", "note": "Its own record lists a doubt, and the adatom is only metastable on the surface.", "r²SCAN+rVV10": -1.376}, {"member": "Ti", "note": "Its own record lists a doubt, and the adatom is only metastable on the surface.", "r²SCAN+rVV10": -1.14, "PBEsol": -1.187}, {"member": "Mn", "note": "Its own record lists a doubt, and the adatom is only metastable on the surface.", "PBEsol": -1.075, "r²SCAN+rVV10": -0.983, "RPBE": -0.791}, {"member": "Co", "note": "Its own record lists a doubt, and the adatom is only metastable on the surface.", "PBEsol": -1.045, "r²SCAN+rVV10": -0.931, "RPBE": -0.757}, {"member": "Ni", "note": "Its own record lists a doubt, and the adatom is only metastable on the surface.", "PBEsol": -1.045, "r²SCAN+rVV10": -0.964, "RPBE": -0.757}, {"member": "Cu", "note": "Its own record lists a doubt, and the adatom is only metastable on the surface.", "r²SCAN+rVV10": -0.941, "PBEsol": -1.023, "RPBE": -0.739}, {"member": "Zn", "note": "Its own record lists a doubt, and the adatom is only metastable on the surface.", "r²SCAN+rVV10": -0.957, "PBEsol": -1.046, "RPBE": -0.769}, {"member": "Ge", "note": "Its own record lists a doubt, and the adatom is only metastable on the surface.", "r²SCAN+rVV10": -1.137, "PBEsol": -1.167, "RPBE": -0.91}, {"member": "Ru", "note": "Its own record lists a doubt.", "PBEsol": -1.222, "r²SCAN+rVV10": -1.125, "RPBE": -0.895}, {"member": "Ag", "note": "Its own record lists a doubt, and the adatom is only metastable on the surface.", "r²SCAN+rVV10": -0.944, "PBEsol": -1.041, "RPBE": -0.745}, {"member": "In", "note": "Its own record lists a doubt, and the adatom is only metastable on the surface.", "r²SCAN+rVV10": -1.115, "PBEsol": -1.177, "RPBE": -0.898}, {"member": "Sn", "note": "Its own record lists a doubt, and the adatom is only metastable on the surface.", "r²SCAN+rVV10": -1.093, "RPBE": -0.882}, {"member": "Sb", "note": "Its own record lists a doubt, and the adatom is only metastable on the surface."}, {"member": "Ta", "note": "Its own record lists a doubt.", "r²SCAN+rVV10": -1.313, "PBEsol": -1.377}, {"member": "W"}, {"member": "Bi", "note": "Its own record lists a doubt, and the adatom is only metastable on the surface."}]}, {"quantity": "adsorption energy at the step's foot, in eV", "methods_and_checks": ["Plane-wave PAW in the DFT code. Sites and paths were searched on a learned potential that was corrected to each member's first method, and were converged in every semilocal one, while any hybrid's values are single points. The steps lie only four to six rows apart, and wider terraces weren't tried. That, the slab's thinness and its k-mesh can each move a small value by a large part of itself. An adsorption energy is from the clean slab and the free atom, and is negative where the atom binds. Against 26 measured adsorption energies of metal atoms, nearly all on metals, r²SCAN+rVV10's median error is 26% (0.53 eV; always guessing the measured median gives 15%), and it binds too strongly in 21. That misses our mark of 10%."], "members": [{"member": "none", "note": "Its own record lists a doubt.", "r²SCAN+rVV10": -6.666, "PBEsol": -7.442, "RPBE": -5.719}, {"member": "Mg", "note": "Its own record lists a doubt, and the adatom is only metastable on the surface.", "r²SCAN+rVV10": -6.502, "PBEsol": -7.254, "RPBE": -5.634}, {"member": "Al", "note": "Its own record lists a doubt, and the adatom is only metastable on the surface.", "r²SCAN+rVV10": -6.474, "PBEsol": -7.239, "RPBE": -5.618}, {"member": "Si", "note": "Its own record lists a doubt, and the adatom is only metastable on the surface.", "r²SCAN+rVV10": -6.905, "PBEsol": -7.597, "RPBE": -6.014}, {"member": "Ti", "note": "Its own record lists a doubt, and the adatom is only metastable on the surface.", "r²SCAN+rVV10": -6.684, "PBEsol": -7.439, "RPBE": -5.781}, {"member": "Mn", "note": "Its own record lists a doubt, and the adatom is only metastable on the surface.", "PBEsol": -7.25, "r²SCAN+rVV10": -6.485, "RPBE": -5.597}, {"member": "Co", "note": "Its own record lists a doubt, and the adatom is only metastable on the surface.", "PBEsol": -7.247, "r²SCAN+rVV10": -6.446, "RPBE": -5.562}, {"member": "Ni", "note": "Its own record lists a doubt, and the adatom is only metastable on the surface.", "PBEsol": -7.206, "r²SCAN+rVV10": -6.44, "RPBE": -5.543}, {"member": "Cu", "note": "Its own record lists a doubt, and the adatom is only metastable on the surface.", "r²SCAN+rVV10": -6.448, "PBEsol": -7.199, "RPBE": -5.549}, {"member": "Zn", "note": "Its own record lists a doubt, and the adatom is only metastable on the surface.", "r²SCAN+rVV10": -6.418, "PBEsol": -7.172, "RPBE": -5.53}, {"member": "Ge", "note": "Its own record lists a doubt, and the adatom is only metastable on the surface.", "r²SCAN+rVV10": -6.493, "PBEsol": -7.205, "RPBE": -5.567}, {"member": "Ru", "note": "Its own record lists a doubt.", "PBEsol": -7.445, "r²SCAN+rVV10": -6.618, "RPBE": -5.727}, {"member": "Ag", "note": "Its own record lists a doubt, and the adatom is only metastable on the surface.", "r²SCAN+rVV10": -6.465, "PBEsol": -7.201, "RPBE": -5.545}, {"member": "In", "note": "Its own record lists a doubt, and the adatom is only metastable on the surface.", "r²SCAN+rVV10": -6.481, "PBEsol": -7.21, "RPBE": -5.566}, {"member": "Sn", "note": "Its own record lists a doubt, and the adatom is only metastable on the surface.", "r²SCAN+rVV10": -6.407, "PBEsol": -7.148, "RPBE": -5.489}, {"member": "Sb", "note": "Its own record lists a doubt, and the adatom is only metastable on the surface.", "r²SCAN+rVV10": -6.233, "PBEsol": -6.987, "RPBE": -5.323}, {"member": "Ta", "note": "Its own record lists a doubt.", "r²SCAN+rVV10": -6.871, "PBEsol": -7.62, "RPBE": -5.943}, {"member": "W", "r²SCAN+rVV10": -6.973, "PBEsol": -7.729, "RPBE": -6.048}, {"member": "Bi", "note": "Its own record lists a doubt, and the adatom is only metastable on the surface.", "r²SCAN+rVV10": -6.197, "PBEsol": -6.949, "RPBE": -5.296}], "agreement": {"margin": 0.02, "all methods": {"on_each_member's_sign": {"agree": 19, "disagree": 0}, "on_each_pair's_order": {"agree": 135, "disagree": 3, "too_close_to_tell": 33}}, "PBEsol against r²SCAN+rVV10": {"on_each_member's_sign": {"agree": 19, "disagree": 0}, "on_each_pair's_order": {"agree": 138, "disagree": 3, "too_close_to_tell": 30}, "mean_difference": -0.754, "mean_absolute_difference_as_percent_of_the_mean_size": 11.5, "mean_absolute_difference_in_changes_between_members_as_percent_of_their_mean_size": 13.7}, "RPBE against r²SCAN+rVV10": {"on_each_member's_sign": {"agree": 19, "disagree": 0}, "on_each_pair's_order": {"agree": 143, "disagree": 0, "too_close_to_tell": 28}, "mean_difference": 0.903, "mean_absolute_difference_as_percent_of_the_mean_size": 13.8, "mean_absolute_difference_in_changes_between_members_as_percent_of_their_mean_size": 11.4}}}]}